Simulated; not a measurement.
{"property": "XPS core-level shifts at a defect", "host": "zinc-blende AlAs", "formula": "AlAs", "space_group": "F-43m", "defect": "Si on a site of Al next to a vacancy of Al", "symbol": "Si_Al–v_Al(-2)", "charge": -2, "series": ["Core-level shifts of Si in zinc-blende AlAs", "Core-level shifts of the host's atoms around a guest on a site of Al next to a vacancy of Al in zinc-blende AlAs"], "method": "Every value is calculated by DFT, and not measured, in the plane-wave PAW program VASP 6.6.1. The cell has 216 sites, on a lattice from r²SCAN in our DFT code, with one mean-value k-point, a cutoff of 320 eV and the PAW files Al_GW, As_GW and Si_GW. The start is the lowest state of this charge in an earlier search of many sites, shapes and spins, in r²SCAN and HSE06. Its relaxation is in the meta-GGA r²SCAN, as a closed shell. That state's bonds, charges and core levels are used to choose at most three atoms, within 5.5 Å of the defect. On that structure, r²SCAN, the screened hybrid HSE06 and the GGA PBEsol give each one's binding energy as the difference of two total energies (ΔSCF), without and with a whole core hole. Its electron leaves the cell, the valence electrons relax, and the atoms and the other core electrons are held. The hole has no spin, and there is no spin–orbit coupling. Such an energy holds a constant of the PAW file, so only its shift is given, from a reference in the same supercell. Our own code aligns each cell with the perfect one by its far atoms' core levels, and takes out the potential of a charged defect's images, as Kumagai and Oba's point charges (Phys. Rev. B 89, 195205) in the crystal's calculated static permittivity. Bader charges are from critic2, with the smooth valence density summed in the whole density's basins, so they can differ from all-electron ones. The warm-ups start from neutral atoms' density, which in a charged cell draws a harmless warning from VASP's mixer (BRMIX).", "definitions": "A positive shift is to a higher binding energy. It's that between two peaks of one sample, with one Fermi level, in the limit of few defects. A defect that moves the Fermi level also moves all the peaks together, which isn't counted. A charged defect's own potential is counted, with no screening by free carriers or by a nearby defect of the other sign. The initial-state part is from the Kohn–Sham core level in the ground state, and the screening part is the rest, which is negative where the electrons screen the hole better than at the reference. The final state is the one that an SCF with a closed shell reached, and there are no satellites, widths or intensities. Few atoms lie beside a dilute defect, so a shift doesn't show that its peak could be seen. A small v is a vacancy.", "lab_check": "This method missed its lab check, whose mark was a mean miss of 25%. On 36 shifts of a host's atom with one or two known bonds changed, r²SCAN's mean miss was 0.63 eV, or 56% of the measured shifts' mean size (59% in HSE06 and 52% in PBEsol). Of the 34 that were measured at 0.3 eV or more, it gave 33 the right sign and 1 almost no shift, but it gave the smaller shift of Si–H in silicon the wrong sign. All are lines of O, C, Si, Ge or As, so no metal's line was checked, and none was measured at a lone defect in a bulk crystal. They are of the same bond at a surface, at an interface or in a film, where its strain, screening and charge differ. Our shift was too large in 13 of the 14 where our defect was charged (mostly O–H), and too small in 15 of the 22 where it was neutral. On 6 shifts between two forms of a guest, mostly in heavily doped or implanted samples, r²SCAN's mean miss was 2.55 eV (89%), with every sign right. Most of that miss is from two shifts in SiO₂ between forms of opposite charge, which it made about 2.5 times too large.", "known_error": "In our tests in r²SCAN, a cell about twice as large moved 35 shifts at 16 charged defects by a mean 0.02 eV (1.5% of their mean size) and at most 0.08, and 12 shifts at 6 neutral ones by a mean 0.04 eV (6%) and at most 0.15, at a deep defect in silicon. A cutoff of 600 eV with harder PAW files for the light elements moved 20 shifts by a mean 0.01 eV (0.7%). Like atoms' core levels in the perfect cells differ by up to 0.04 eV, and mostly by under 0.01, so a shift of under 0.1 eV means little. Searching 61 defects again, with three times the random moves, found a lower state at 7 of their 183 stable charges (4%).", "notes": ["In r²SCAN 0.07 electrons lie in Bader basins with no nucleus, in the vacancy or in bonds, and no atom's charge counts them.", "With one k-point, atoms that should be alike beside a deep defect in silicon can differ in their places and shifts, and the most shifted of them is the one given. This host has shown the same error.", "In our tests on a few gas molecules, the frozen core of this PAW file for Si made Si 2p shifts about 10% larger than all-electron ΔSCF's in PySCF with bonds to F or Cl, and about 20% with bonds to O.", "This PAW file for As freezes the shallow 3d shell that holds the hole, which can put its shifts off, above all beside O or F. "], "lines": [{"line": "Si 2p", "atom": "Si1", "which": "the defect's own Si", "neighbours_in_r²SCAN": "4 As at 2.33 to 2.42 Å", "Bader_charge_in_r²SCAN_e": 1.16, "against": "the line of Si_Al(+1) in the same crystal", "note": "With the hole the far atoms feel only part of the charge that they do of a hole in the perfect crystal (74% in r²SCAN). So some charge may have fallen towards that hole, or another final state may lie close by, and this shift is less sure. With the hole in the reference the far atoms feel only part of the charge that they do of a hole in the perfect crystal (72% in r²SCAN). So some charge may have fallen towards that hole, or another final state may lie close by, and this shift is less sure.", "shift_eV": {"r²SCAN": -1.11, "HSE06": -1.1, "PBEsol": -1.04}, "agreement_between_methods": "The three methods agree on the sign. They span 0.07 eV, or 6% of their mean size.", "parts_in_r²SCAN_eV": {"initial_state": -1.11, "screening": 0.0}, "alignment_and_images_included_in_r²SCAN_eV": -0.71, "reference_sites_in_r²SCAN": [{"neighbours": "4 As at 2.40 Å"}]}, {"line": "As 3d", "atom": "As5", "which": "the As whose bonds the defect changes most, or one of several such, which is on or near a site of its own, 2.3 Å from the nearest part of the defect", "neighbours_in_r²SCAN": "1 Si at 2.33 Å and 2 Al at 2.46 Å", "Bader_charge_in_r²SCAN_e": -1.35, "against": "the line of As in the perfect crystal", "shift_eV": {"r²SCAN": -0.87, "HSE06": -0.88, "PBEsol": -0.81}, "agreement_between_methods": "The three methods agree on the sign. They span 0.07 eV, or 8% of their mean size.", "parts_in_r²SCAN_eV": {"initial_state": -0.8, "screening": -0.07}, "alignment_and_images_included_in_r²SCAN_eV": -0.48, "reference_sites_in_r²SCAN": [{"neighbours": "4 Al at 2.46 Å", "Bader_charge_e": -1.99}]}, {"line": "As 3d", "atom": "As4", "which": "of the As at and around the defect, the one with the largest initial-state shift, which is on or near a site of its own, 2.2 Å from the nearest part of the defect", "neighbours_in_r²SCAN": "3 Al at 2.40 to 2.41 Å", "Bader_charge_in_r²SCAN_e": -1.8, "against": "the line of As in the perfect crystal", "note": "With the hole the far atoms feel only part of the charge that they do of a hole in the perfect crystal (73% in r²SCAN). So some charge may have fallen towards that hole, or another final state may lie close by, and this shift is less sure.", "shift_eV": {"r²SCAN": -1.51, "HSE06": -1.51, "PBEsol": -1.37}, "agreement_between_methods": "The three methods agree on the sign. They span 0.14 eV, or 10% of their mean size.", "parts_in_r²SCAN_eV": {"initial_state": -1.45, "screening": -0.06}, "alignment_and_images_included_in_r²SCAN_eV": -0.46, "reference_sites_in_r²SCAN": [{"neighbours": "4 Al at 2.46 Å", "Bader_charge_e": -1.99}]}], "structure_in_r²SCAN": {"shape": "One Si lies on a 4-fold site of Al, with 4 As at 2.33 to 2.42 Å. A 4-fold site of Al is empty, 3.96 Å from the Si.", "largest_force_eV_per_Å": 0.02, "triplet_above_the_closed_shell_at_this_structure_and_k_point_eV": 1.56, "nearest_and_most_shifted_atoms": {"columns": "atom, x, y and z (Å from the defect's middle), Bader charge (e), and initial-state shift (eV; Al 2p, As 3d and Si 2p) from its own site in the perfect crystal, or for one of the defect's own atoms from its reference", "rows": ["Si1 1.401 -0.037 -1.399 +1.16 -1.11", "As2 -2.696 1.313 0.127 -1.79 -1.42", "As3 -0.121 1.323 2.702 -1.79 -1.44", "As4 -2.690 -1.260 2.686 -1.80 -1.45", "As5 -0.038 -1.188 0.036 -1.35 -0.80", "As6 2.840 -1.338 -2.837 -1.69 +0.03", "As7 2.788 1.413 -0.051 -1.66 -0.07", "As8 0.053 1.413 -2.787 -1.66 -0.08", "Al9 1.396 -2.715 1.324 +1.96 -0.62", "Al10 -1.323 -2.717 -1.396 +1.96 -0.62", "Al11 -1.486 2.792 -1.320 +1.95 -0.70", "Al12 1.326 2.797 1.490 +1.96 -0.71", "Al13 -4.157 -0.042 4.159 +1.97 -0.80", "Al14 -4.175 0.129 -1.356 +1.96 -0.80", "Al15 -4.165 2.802 1.324 +1.97 -0.82", "Al16 -1.490 -2.723 4.170 +1.96 -0.83", "Al17 -4.171 -2.727 1.490 +1.97 -0.83", "Al18 1.359 0.134 4.178 +1.96 -0.81", "Al19 -1.319 2.807 4.172 +1.97 -0.82"]}, "references": {"Si_Al(+1)": "One Si lies on a 4-fold site of Al, with 4 As at 2.40 Å."}, "primitive_cell_Å": ["2.8394 -2.8394 0.0000", "-2.8394 0.0000 -2.8393", "2.8394 2.8394 0.0000"], "supercell_matrix": [[-3, -6, -3], [-3, 0, 3], [-3, 0, -3]], "nearest_image_Å": 17}, "run_times": ["r²SCAN relaxation in VASP, with core levels and a triplet's single point, 2 runs (215 to 216 atoms): 804 to 1,244 s each on 16 vCPUs (AMD EPYC, Intel Xeon).", "r²SCAN relaxation of the perfect cell in VASP, with core levels (216 atoms): 472 s on 16 vCPUs (AMD EPYC).", "r²SCAN single point in VASP, and its Bader charges in critic2, 3 runs (215 to 216 atoms): 317 to 550 s each on 16 vCPUs (AMD EPYC).", "r²SCAN single points without a core hole and with each, in VASP, from a semilocal warm-up, 3 runs (215 to 216 atoms): 664 to 830 s each on 16 vCPUs (AMD EPYC).", "HSE06 single point without a core hole, in VASP, from a semilocal warm-up, 3 runs (215 to 216 atoms): 947 to 1,570 s each on 16 vCPUs (AMD EPYC, Intel Xeon).", "HSE06 single point with a core hole, in VASP, from a semilocal warm-up, 5 runs (215 to 216 atoms): 1,173 to 1,789 s each on 16 vCPUs (AMD EPYC, Intel Xeon).", "PBEsol single points without a core hole and with each, in VASP, from a semilocal warm-up, 3 runs (215 to 216 atoms): 293 to 815 s each on 16 vCPUs (AMD EPYC).", "PBEsol single point without a core hole, in VASP, from a semilocal warm-up (216 atoms): 310 s on 16 vCPUs (AMD EPYC)."]}